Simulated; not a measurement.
{"property": "adsorption energy", "adsorbate": "C2H6", "adsorbate_name": "ethane", "adsorbate_formula": "C2H6", "surface": "dried amorphous SiO₂, with strained, exposed Si and 1.4 free OH per nm²", "series": ["Adsorption of ethyl compounds, EtX, on dried amorphous SiO₂, with strained, exposed Si and 1.4 free OH per nm², changing the head group X", "Adsorption of C2H6 on amorphous SiO₂, changing how the surface is ended"], "definition": "The energy of the slab with one adsorbate, less those of the relaxed clean slab and the free adsorbate, so that a negative one means binding. It has no zero-point, thermal or spin–orbit term.", "method": "Plane-wave PAW DFT, with a dipole correction and Gaussian smearing of 0.01 eV, extrapolated to none. r²SCAN+rVV10 relaxed the slabs at a cutoff of 570 eV with the Γ point. rev-vdW-DF2, RPBE-D3, HSE06-D3 and ωB97M-V are self-consistent single points on those structures, at 510 eV (570 for ωB97M-V). D3 is the dftd3 library's, with zero damping for RPBE and Becke–Johnson damping for HSE06. The free adsorbate is in a box, at Γ. The DFT code's cutoffs are the middle of a smooth edge, and its single points have its search for lower electronic states. The slab's runs have no spin, and that with the adsorbate was tested for a magnetic state.", "slab": "The slab was cut from a glass that the learned potential PET-MAD-S 1.6 quenched from the melt, and that r²SCAN+rVV10 relaxed to zero stress. Its lower part is held, and the cut bonds there are capped with H or OH. That potential chose which silanols to condense, and annealed the top, and r²SCAN+rVV10 then chose among several forms. Its cell has 58 O, 29 Si and 8 H, and one adsorbate on one side, which is 0.69 per nm².", "search": "The learned potential PET-MAD with D3 proposed poses from 80 starts and 48 further moves. DFT took a few steps in 10 trials, and went on to relax 4. The search was for the whole molecule, and didn't look for its reactions, whose products may lie much lower. Starts were put in contact, so a barrier may lie between the gas and a structure here.", "known_errors": "Against 14 measured energies of small molecules on hydroxylated silica, r²SCAN+rVV10 failed our check. It missed them by 0.51 eV on average (95% of their mean), mostly binding too strongly, and changes between like cases by 0.30 eV (326%). The other methods' errors in the energies were 83% in rev-vdW-DF2, 78% in RPBE-D3, 101% in HSE06-D3 and 93% in ωB97M-V. All but one of those cases set a powder against the best site of a small patch of glass, which has deep hollows and strained Si. They leave out additions across a Si–O bond, by a rule made after the first results. On quartz, the one crystal, r²SCAN+rVV10's error was 5%. In 76 adsorptions of molecules on silicon and, less often, its oxide and nitride, mostly weak ones, the mean differences from our values corrected to CCSD(T) were 8% (0.05 eV) for r²SCAN+rVV10, 10% for rev-vdW-DF2, 12% for ωB97M-V, 15% for RPBE-D3 and 17% for HSE06-D3. In 70 random cases, two searches that were at least as thorough as this one differed by over 0.05 eV in five (by up to 1.2 eV, or about 50%), and in a sixth only one of them found a minimum with the molecule whole. So a lower structure is missed in a few per cent or more. In 25 cases, 1.3 to 2 times the area moved the energy by 0.02 eV on average (1%), and 0.19 at most. In 27 cases on nine crystalline faces, a slab half as thick again moved it by 0.01 eV on average (1%) and 0.08 at most, but on rutile TiO₂(110) the thickness moved it by up to 0.3 eV (12%). ", "notes": ["This is one patch of 1.5 nm² of one glass, whose sites differ from each other and from other patches'. It has strained small rings, and hollows about 5 Å deep. Its two silanols are a vicinal pair, with no hydrogen bond. One top Si is strongly flattened, and may be unusually reactive.", "The energies here count from a higher, metastable form."], "adsorption_energy_eV": {"r²SCAN+rVV10": -0.34, "rev-vdW-DF2": -0.29, "RPBE-D3": -0.32, "HSE06-D3": -0.37, "ωB97M-V": -0.37}, "agreement": "The 5 functionals agree on the sign. They span 0.08 eV, or 24% of r²SCAN+rVV10's value.", "in_r²SCAN+rVV10": {"geometry": {"about": "A bond here is a distance within 0.4 Å of the sum of two covalent radii, or 0.3 Å with H.", "binding": "No atom of it is within bonding distance of the surface, and it has no ordinary hydrogen bond.", "pair_that_comes_nearest_to_a_bond_ang": {"adsorbate C to surface H": 2.35}, "height_of_its_lowest_C_over_the_outermost_O_ang": -1.34, "its_most_changed_bonds_free_and_adsorbed_ang": {"C–H": [[1.091, 1.095], [1.091, 1.095], [1.091, 1.087], [1.091, 1.092]], "C–C": [[1.522, 1.523]]}, "largest_move_in_the_slab_but_for_H_ang": {"O": 0.24}, "shortest_distance_to_its_periodic_images_ang": 9.02}, "parts_of_the_energy_eV": {"straining_the_slab": 0.01, "straining_the_adsorbate": 0.01, "joining_the_two_in_those_shapes": -0.36}, "rVV10's_term_within_the_whole_eV": -0.23, "bader_charges_e": {"net_on_the_adsorbate's_atoms": 0.01}, "dipole_of_the_free_adsorbate_debye": 0.0, "shift_of_the_vacuum_level_on_adsorption_eV": -0.06, "structure": {"about": "In Å, from the slab's nearest atom, with z along the outward normal.", "cell_ang": [[12.048, 0.0, 0.0], [-0.184, 12.041, 0.0], [0.0, 0.0, 31.0]], "adsorbate": ["C -2.21 -0.79 -0.12", "C -1.83 -1.73 -1.27", "H -1.59 -0.97 0.77", "H -3.24 -0.93 0.18", "H -2.11 0.26 -0.42", "H -1.90 -2.78 -0.96", "H -0.82 -1.56 -1.63", "H -2.49 -1.59 -2.12"], "nearest_atoms_of_the_slab": ["H 0.00 0.00 0.00", "O -4.70 -2.02 -2.98", "O 1.39 -2.48 -0.36", "O 1.62 -0.76 -2.49", "O 0.77 -3.68 -2.45", "O -2.37 0.47 -3.98", "Si 1.83 -0.95 -0.87", "O -0.20 -5.07 -0.66", "O 0.95 0.12 -0.04", "O -4.52 0.66 -1.98", "O -6.29 -1.40 0.20", "Si -5.27 -0.48 -2.90", "Si 1.08 -4.00 -0.89", "O -0.01 1.20 -3.12", "O -3.98 2.90 -0.78", "O -2.14 2.74 -2.63", "Si 1.29 0.35 -3.63", "Si -5.10 -3.33 -3.89", "Si -5.25 1.93 -1.23", "Si -1.41 1.76 -3.69", "Si -3.60 0.39 -5.05", "H -6.70 -2.26 0.31", "O -6.35 1.13 -0.28", "O -2.13 -2.96 -5.64", "Si -2.84 3.79 -1.63", "O -5.06 0.15 -4.39", "O -4.37 -4.72 -3.42"]}}, "orbital_levels_from_the_vacuum_eV": {"about": "A thin slab's edges differ from a thick crystal's, and may be those of either face. An empty level within 1.2 eV of the vacuum is left out.", "r²SCAN+rVV10": {"clean_slab_over_the_whole_zone": {"highest_filled": -8.0, "lowest_empty": -2.19}, "free_adsorbate": {"highest_filled": -8.42}, "with_the_adsorbate_on_the_mesh": {"highest_filled": -7.94, "lowest_empty": -2.1, "shares_of_those_on_the_adsorbate": [0.0, 0.03]}}, "HSE06": {"clean_slab_over_the_whole_zone": {"highest_filled": -8.93, "lowest_empty": -2.01}, "free_adsorbate": {"highest_filled": -9.18}, "with_the_adsorbate_on_the_mesh": {"highest_filled": -8.87, "lowest_empty": -1.9, "shares_of_those_on_the_adsorbate": [0.0, 0.04]}}}, "runs_below": "They are those on the slab with its adsorbate, and any that ran out of memory. The references' had like inputs, and are left out with their warnings. The first steps were stopped after six on purpose, which the DFT code can call a failure.", "run_times": ["search for poses with the learned potential PET-MAD-S 1.6.0 and D3 (103 atoms): 930 s on 16 vCPUs (Intel Xeon).", "r²SCAN+rVV10 first steps from several poses in the DFT code, 3 runs (103 atoms): 117 to 596 s each on 8 vCPUs (AMD EPYC, Intel Xeon).", "r²SCAN+rVV10 relaxation, 3 runs (103 atoms): 148 to 243 s each on 8 vCPUs (AMD EPYC, Intel Xeon).", "r²SCAN+rVV10 single point, 2 runs (103 atoms): 79 to 280 s each on 8 vCPUs (AMD EPYC, Intel Xeon).", "rev-vdW-DF2 and RPBE single points (103 atoms): 123 s on 8 vCPUs (Intel Xeon).", "HSE06 single point (103 atoms): 482 s on 8 vCPUs (Intel Xeon).", "ωB97M-V single point (103 atoms): 869 s on 8 vCPUs (Intel Xeon)."]}